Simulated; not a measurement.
{"material": "amorphous Sb₃₀Ge₁₁Se₅₉", "family": "infrared chalcogenide glasses", "design": {"base": "Se", "second": "Sb", "second_percent": 30, "third": "Ge", "third_percent": 11, "fourth": null, "fourth_percent": 0}, "nominal_atomic_percent": {"Ge": 11.0, "Sb": 30.0, "Se": 59.0}, "method": "One cell of this glass, which learned potentials quenched from the melt and DFT then relaxed. One cell's values scatter about the glass's. The melts were cooled under a load, which was chosen to bring six trial glasses near their measured densities. So fast a quench leaves more disorder than a real glass has, and the composition may really crystallise or unmix. VASP then calculated the cells in r²SCAN+rVV10 at one k-point, without spin. A cell counts as relaxed if no force is over 0.15 eV/Å. A learned potential proposes how the ions follow a strain or a field, and directions in which it slides are pinned. That can leave one cell's modulus a fifth too high. The moduli are Voigt's averages, an upper bound. Neighbours are counted within 0.4 Å of the sum of their covalent radii but not across four-membered rings, and their means are over the atoms. The mean bond length averages each kind of bond's median. The formation energy is from the elements' crystals and molecules, whose runs had their own cutoff and k-meshes, with no correction. The electrons' responses are plain r²SCAN's. The spectrum is of independent electrons on a finer mesh, with the empty bands raised by HSE06's shift. Tauc's line is fitted where α is 100,000 to 400,000 per cm. The index is at 1550 nm, from that spectrum alone. The index leaves out the defects' absorption, below the Tauc gap or under 0.25 eV in r²SCAN. A nearly gapless cell's index can be a fifth from the others'.", "check_against_measurements": {"summary": "Against measurements on chalcogenide films and glasses, this method's mean error, and its root-mean-square error in a change, were: density 3% low and 4% (32 cases, and 1 with no value); Young's modulus 14% low and 20% (32 cases); index 7% high and 11% (18 cases); dielectric constant κ 4% high and 24% (8 cases, and 2 with no value); Tauc gap 22% low and 29% (27 cases). Over amorphous materials of all sorts, they were 1% high and 2% for 50 bond lengths, and 1% high and 13% for 53 coordination numbers. Between like materials the Tauc gap did no better than predicting no change. There were too few cases to judge dielectric constant κ. No formation energy or thermal conductivity was compared.", "properties": {"density": {"bar": "met", "least_change_taken_as_resolved": "10%"}, "Young's modulus": {"bar": "missed, with an error in a change of 20%, against a bar of 13% and 44% for predicting no change", "least_change_taken_as_resolved": "22%"}, "refractive index": {"bar": "missed, with an error in a change of 11%, against a bar of 3.5% and 22% for predicting no change", "least_change_taken_as_resolved": "13%"}, "mean bond length": {"bar": "missed, with an error in a change of 2.7% among films, against a bar of 2% and 22% for predicting no change", "least_change_taken_as_resolved": "4%"}, "mean coordination number": {"bar": "missed, with an error in a change of 13% (15% among films), against a bar of 10% and 69% for predicting no change", "least_change_taken_as_resolved": "17%"}}, "failed": {"Tauc gap, between like materials": "an error in a change of 29%, against a bar of 9% and 24% for predicting no change"}}, "atoms_in_the_cell": {"Ge": 11, "Sb": 30, "Se": 59}, "density_g_per_cm3": 4.91, "youngs_modulus_gpa": 16.272, "mean_coordination": 2.56, "mean_bond_length_angstrom": 2.568, "formation_energy_ev_per_atom": -0.175, "bulk_modulus_gpa": 15.856, "shear_modulus_gpa": 6.122, "failures": [], "structure_from_the_learned_potential": {"cubic_cell_side_angstrom": 14.472, "positions_angstrom": {"Ge": [[4.245, 5.06, 12.592], [5.29, 0.513, 7.016], [8.456, 8.938, 3.442], [4.711, 13.567, 1.098], [4.813, 8.129, 5.277], [0.055, 10.431, 9.751], [14.112, 3.732, 0.961], [0.73, 4.397, 11.804], [10.903, 0.398, 11.128], [11.545, 13.355, 13.684], [6.696, 10.623, 10.294]], "Sb": [[1.208, 6.147, 7.98], [5.43, 5.3, 2.043], [8.436, 4.655, 11.554], [13.372, 4.67, 9.116], [3.981, 2.411, 12.496], [12.562, 9.532, 12.166], [12.54, 12.18, 4.832], [7.443, 8.407, 0.243], [1.672, 13.013, 0.052], [4.135, 4.71, 5.361], [11.021, 8.892, 6.401], [13.714, 10.167, 1.229], [0.994, 7.164, 14.327], [6.423, 2.304, 14.044], [8.965, 2.292, 8.706], [3.156, 12.127, 8.757], [1.599, 12.475, 5.791], [8.865, 7.981, 9.819], [5.06, 2.883, 9.826], [7.635, 2.051, 4.208], [10.828, 3.683, 5.981], [4.477, 8.122, 9.32], [11.717, 12.274, 8.488], [9.353, 4.628, 1.865], [8.444, 12.518, 1.508], [3.713, 11.817, 11.581], [14.319, 4.268, 4.604], [5.517, 12.031, 5.146], [11.66, 1.738, 2.303], [0.416, 8.741, 4.642]], "Se": [[9.927, 11.192, 6.946], [2.81, 0.405, 1.523], [0.228, 12.949, 3.581], [0.704, 12.748, 9.313], [7.32, 10.987, 14.296], [3.074, 10.662, 4.745], [9.947, 1.338, 5.265], [9.612, 0.13, 13.096], [13.282, 5.723, 11.65], [9.68, 8.084, 1.586], [6.965, 13.351, 7.051], [12.807, 8.052, 14.321], [2.285, 9.544, 8.641], [12.97, 13.95, 11.867], [9.74, 13.716, 9.415], [3.982, 6.46, 0.096], [1.33, 3.282, 13.842], [7.989, 4.651, 4.15], [14.034, 10.586, 6.422], [5.52, 6.276, 6.828], [6.04, 9.838, 8.098], [0.125, 2.21, 2.723], [8.994, 10.416, 10.699], [2.498, 14.034, 12.267], [3.751, 0.706, 8.782], [12.224, 13.746, 1.442], [13.267, 2.834, 6.536], [13.827, 6.829, 6.174], [6.344, 13.47, 2.888], [14.374, 5.898, 1.888], [0.527, 10.34, 12.299], [9.012, 11.224, 3.71], [11.122, 11.023, 13.854], [3.755, 11.49, 0.555], [0.432, 2.794, 10.106], [11.799, 4.756, 3.8], [6.224, 8.564, 2.675], [6.264, 14.178, 13.913], [7.348, 5.314, 0.278], [2.484, 5.964, 11.22], [8.995, 1.998, 1.615], [12.614, 9.082, 3.327], [11.987, 3.13, 0.114], [6.031, 5.657, 11.07], [6.076, 12.777, 10.906], [9.579, 6.993, 12.104], [1.628, 9.03, 1.513], [10.969, 2.64, 10.439], [6.319, 2.627, 6.688], [8.734, 7.865, 5.541], [7.238, 1.698, 10.604], [3.981, 14.218, 5.116], [11.246, 7.865, 8.768], [5.1, 2.729, 1.805], [2.175, 3.953, 6.922], [8.642, 4.885, 8.974], [3.027, 6.82, 4.206], [5.406, 9.104, 11.611], [12.671, 13.95, 6.743]]}}, "structure_relaxed_by_dft": {"cubic_cell_side_angstrom": 14.551, "positions_angstrom": {"Ge": [[4.335, 5.019, 12.566], [5.096, 0.42, 6.94], [8.18, 9.012, 3.84], [5.014, 14.027, 1.266], [4.603, 8.031, 5.741], [14.517, 10.681, 9.93], [14.383, 3.821, 0.928], [0.745, 4.288, 11.785], [10.902, 0.441, 11.0], [11.539, 13.54, 13.676], [6.678, 10.483, 10.599]], "Sb": [[1.28, 6.093, 7.934], [5.876, 5.53, 2.586], [8.625, 4.542, 11.305], [13.431, 4.724, 9.119], [4.177, 2.366, 12.583], [12.37, 9.705, 12.359], [12.609, 12.23, 4.759], [6.93, 7.699, 0.772], [1.837, 13.473, 0.419], [4.032, 4.572, 5.117], [11.048, 8.99, 6.313], [13.921, 10.123, 1.132], [1.429, 7.147, 14.27], [6.741, 2.441, 13.928], [8.779, 2.191, 8.418], [3.311, 11.768, 9.221], [1.341, 12.974, 6.134], [9.036, 7.992, 9.604], [5.024, 2.779, 9.8], [7.794, 2.2, 3.742], [10.932, 3.865, 5.843], [4.494, 8.015, 9.539], [11.761, 12.339, 8.489], [9.691, 4.901, 1.51], [8.385, 12.285, 1.418], [3.712, 11.643, 12.119], [14.48, 4.403, 4.625], [5.051, 12.198, 4.81], [11.873, 1.848, 2.259], [0.496, 8.933, 4.802]], "Se": [[9.971, 11.265, 6.975], [3.157, 0.92, 1.502], [0.271, 13.016, 3.667], [0.927, 12.845, 9.3], [6.957, 10.605, 0.307], [2.953, 10.934, 5.933], [10.038, 1.541, 5.074], [9.676, 0.315, 13.028], [13.442, 5.703, 11.658], [9.26, 7.915, 1.974], [6.512, 13.071, 6.837], [12.832, 8.141, 14.372], [2.144, 9.33, 9.224], [12.925, 13.971, 11.761], [9.73, 13.685, 9.396], [3.993, 6.393, 14.546], [1.414, 3.191, 13.817], [8.191, 4.921, 3.807], [14.001, 10.77, 6.506], [5.659, 5.923, 6.56], [5.924, 9.858, 8.386], [0.281, 2.344, 2.754], [8.99, 10.263, 10.881], [2.553, 13.947, 12.5], [3.774, 0.544, 8.888], [12.412, 13.986, 1.283], [13.323, 2.956, 6.484], [13.965, 6.97, 6.243], [6.7, 13.912, 2.973], [0.275, 5.983, 1.773], [0.135, 10.818, 12.442], [9.035, 11.206, 3.769], [11.052, 11.237, 14.075], [3.857, 11.95, 1.15], [0.31, 2.737, 10.059], [11.955, 4.915, 3.711], [5.846, 8.766, 3.518], [6.424, 14.371, 13.97], [7.913, 5.342, 14.235], [2.581, 5.721, 11.061], [9.243, 2.172, 1.432], [12.893, 9.089, 3.32], [12.227, 3.269, 0.072], [6.125, 5.543, 11.009], [6.084, 12.606, 11.345], [9.867, 6.826, 11.717], [1.832, 9.147, 1.293], [10.948, 2.605, 10.077], [6.195, 2.456, 6.56], [8.67, 7.966, 5.912], [7.23, 1.536, 10.43], [3.67, 14.475, 5.024], [11.456, 8.022, 8.672], [5.536, 3.086, 1.682], [2.034, 3.866, 6.813], [8.5, 4.786, 8.679], [2.913, 6.854, 4.348], [5.366, 8.903, 11.841], [12.628, 14.038, 6.704]]}}, "run_times": ["melt and quench on a learned NEP in LAMMPS, and an anneal on PET-MAD-S 1.6, 6 runs (100 atoms): 703 to 1,019 s each on 4 vCPUs (AMD EPYC, Intel Xeon).", "r²SCAN+rVV10 relaxation in VASP, 6 runs (100 atoms): 694 to 2,453 s each on 16 vCPUs (AMD EPYC, Intel Xeon).", "r²SCAN response to a field in VASP, 4 runs (100 atoms): 1,309 to 2,782 s each on 16 vCPUs (AMD EPYC, Intel Xeon).", "r²SCAN+rVV10 force constants in VASP, 4 runs (100 atoms): 508 to 839 s each on 16 vCPUs (AMD EPYC, Intel Xeon).", "r²SCAN+rVV10 elastic constants in VASP, 6 runs (100 atoms): 622 to 2,221 s each on 16 vCPUs (AMD EPYC, Intel Xeon).", "HSE06 levels in VASP, 4 runs (100 atoms): 199 to 405 s each on 16 vCPUs (AMD EPYC).", "r²SCAN optical spectrum in VASP, 4 runs (100 atoms): 424 to 895 s each on 16 vCPUs (AMD EPYC, Intel Xeon)."]}